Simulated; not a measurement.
{"reaction": "IrCp(CO)(thf) → IrCp(thf) + CO", "what": "Loss of CO from carbonyl(cyclopentadienyl)(tetrahydrofuran)iridium as a neutral molecule, in the gas", "ligands": {"Cp": "cyclopentadienyl", "CO": "carbonyl", "thf": "tetrahydrofuran"}, "about": "Each species is calculated as one uncharged molecule in vacuum, in its lowest form found, whatever its form in a real solid, liquid or vapour. Molecules are chosen to fill series, and some have never been made.", "series": ["Loss of CO from MCp(CO)(thf) as a neutral molecule, in the gas", "Loss of CO from IrCp(CO)Z (Z neutral) as a neutral molecule, in the gas"], "method": {"program": "The DFT code, in Gaussian basis sets, with all electrons and scalar relativity (X2C).", "structures": "Shapes, conformers and spins were searched with the learned potential OrbMol-v2. The lowest few of each spin were then relaxed in PBE0-D3(BJ), which also gave the harmonic vibrations. That used x2c-TZVPPall on C and H, and the energies' basis on other atoms.", "energies": "Single points on those structures, each with a search for lower electronic states, in x2c-TZVPPall (quadruple zeta from K on) with added diffuse functions, and with no counterpoise correction. Open shells are unrestricted, and so is a singlet where that lowers it. Each species has the spin that is lowest in ωB97M-V, which is the main method. ωB97M(2) is a double hybrid. Its second-order term can fail badly for a partly filled d shell, above all in the first row.", "CCSD(T)": "On restricted Hartree–Fock orbitals, in x2c-TZVPPall, plus MP2's change on going to x2c-QZVPPall with added diffuse functions. Hf to Hg instead have cc-pwCVTZ-PP and cc-pwCVQZ-PP, with core potentials. The valence is correlated, with any shells just under it, and the rest is frozen. It isn't extrapolated to a complete basis.", "thermal_terms": "An ideal gas at 1 bar, of rigid rotors with PBE0-D3(BJ)'s unscaled harmonic vibrations. The entropy of modes under about 100 cm⁻¹ is damped by Grimme's formula. Only one conformer counts, so entropies and free energies of floppy molecules are rough. All the methods share these terms, and the spin–orbit shift.", "charges_and_bond_orders": "Intrinsic charges and spin populations come from the DFT code's own form of intrinsic atomic orbitals, and bond orders are Wiberg–Mayer indices in similar orbitals.", "spin_orbit_coupling": "Its shift is that of self-consistent two-component PBE0, in a triple-zeta basis with spin–orbit core potentials on heavy atoms. A light degenerate radical has its first-order lowering instead, and a free F, Cl or Br atom has its hydride's shift plus that lowering (an atom's from the DFT code's built-in PBE atom)."}, "check_against_measurements": "This reaction counts as unchecked, as the check had too few cases like it. On 25 measured binding enthalpies of neutral ligands (mostly CO on transition metals, and amines and ethers on group 13), ωB97M-V is off by a mean of 13 kJ/mol (12%), and misses the marks that were set beforehand.", "check_of_the_search": "Of 139 random reactions that were searched again, with 2.5 times the effort and other random starts, 0 of 263 species and 2 of 32 saddles came out over 4 kJ/mol lower. The largest fall in a barrier was 41 kJ/mol (13%). The reaction enthalpies moved by a mean of 0.1 kJ/mol (0.04%). That leaves out 1 whose repeat hadn't ended.", "products_less_reactants": {"enthalpy_at_298_K_kJ_per_mol": {"ωB97M-V": 258.7, "PBE0-D3(BJ)": 289.8, "r²SCAN-D4": 300.2, "ωB97M(2)": 287.0, "CCSD(T)": 273.6}, "agreement": "The 5 values agree on its sign. They span 42 kJ/mol, or 16% of ωB97M-V's.", "its_parts_kJ_per_mol": {"ωB97M-V electronic energy": 274.5, "spin–orbit shift": -6.9, "PBE0-D3(BJ) zero-point energy": -12.6, "heating to 298 K": 3.7}, "PBE0-D3(BJ)_entropy_at_298_K_J_per_mol_K": 174, "ωB97M-V_Gibbs_energy_at_1_bar_kJ_per_mol": {"298 K": 207, "500 K": 171, "700 K": 136}, "D3(BJ)_dispersion's_part_of_PBE0's_value_kJ_per_mol": 11.4}, "the_broken_bond_in_PBE0-D3(BJ)": {"ligand": "CO", "distances_Å": {"Ir–C": 1.806}, "bond_order": 1.37, "relaxed_force_constant_N_per_m": 487, "ligand's_intrinsic_charge_e": -0.28, "ligand's_Bader_charge_e": -0.34, "electronic_energy_to_part_the_unrelaxed_fragments_kJ_per_mol": 339, "their_relaxation_afterwards_kJ_per_mol": {"the rest": -25, "the ligand": -8}}, "ceilings_on_the_rate": {"method": "A rough ceiling, as no path was searched: the equilibrium constant, times the rate at which the two products would rejoin if every collision of hard spheres 5 Å across did so, and at most kT/h. A barrier to rejoining, a change of spin or the need to line up makes the real rate lower, perhaps by powers of ten. It's the forward rate alone, in the high-pressure limit, so a small molecule at a reactor's pressure can be far slower, and a surface far faster. The rates aren't checked against measurements, and an error of 10 kJ/mol changes one 8-fold at 300 °C. The methods share their entropies, whose error can be tenfold too, and isn't in the spread.", "200 °C": {"log10_of_the_rate_per_s": {"ωB97M-V": -9.5, "PBE0-D3(BJ)": -13.0, "r²SCAN-D4": -14.1, "ωB97M(2)": -12.7, "CCSD(T)": -11.2}, "spread_across_methods_in_powers_of_ten": 4.6, "in_ωB97M-V": {"set_by": "the products' parting", "ΔH_kJ_per_mol": 258, "log10_of_the_prefactor_of_exp(−ΔH/RT)_per_s": 19.0}}, "300 °C": {"log10_of_the_rate_per_s": {"ωB97M-V": -4.6, "PBE0-D3(BJ)": -7.4, "r²SCAN-D4": -8.4, "ωB97M(2)": -7.1, "CCSD(T)": -5.9}, "spread_across_methods_in_powers_of_ten": 3.8, "in_ωB97M-V": {"set_by": "the products' parting", "ΔH_kJ_per_mol": 257, "log10_of_the_prefactor_of_exp(−ΔH/RT)_per_s": 18.9}}, "400 °C": {"log10_of_the_rate_per_s": {"ωB97M-V": -1.1, "PBE0-D3(BJ)": -3.5, "r²SCAN-D4": -4.3, "ωB97M(2)": -3.3, "CCSD(T)": -2.2}, "spread_across_methods_in_powers_of_ten": 3.2, "in_ωB97M-V": {"set_by": "the products' parting", "ΔH_kJ_per_mol": 257, "log10_of_the_prefactor_of_exp(−ΔH/RT)_per_s": 18.8}}}, "species": [{"species": "IrCp(CO)(thf)", "name": "carbonyl(cyclopentadienyl)(tetrahydrofuran)iridium", "formula": "C10H13IrO2", "spin": "singlet", "spins_tried": ["singlet", "triplet"], "starts_relaxed": {"by the learned potential": 37, "by DFT, until clearly higher": 3}, "in_PBE0-D3(BJ)": {"bonds_to_the_centre": [{"ligand": "Cp", "count": 1, "binds": "by 5 of its 5 possible donor atoms", "distances_Å": {"Ir–C": [2.156, 2.156, 2.289, 2.303, 2.303]}, "sum_of_those_bonds'_orders": 1.39, "ligand's_intrinsic_charge_e": -0.46}, {"ligand": "CO", "count": 1, "distances_Å": {"Ir–C": 1.806}, "bond_order": 1.37, "relaxed_force_constant_N_per_m": 487, "ligand's_intrinsic_charge_e": -0.28}, {"ligand": "thf", "count": 1, "distances_Å": {"Ir–O": 2.136}, "bond_order": 0.29, "relaxed_force_constant_N_per_m": 140, "ligand's_intrinsic_charge_e": 0.18}], "angles_degrees": {"C–Ir–Cp": [140], "C–Ir–O": [91], "Cp–Ir–O": [130]}, "centre's_charge_e": {"intrinsic": 0.56, "Bader": 0.51}, "dipole_moment_D": 4.64, "highest_filled_level_eV": -4.58, "orbital_gap_eV": 4.02, "zero_point_energy_kJ_per_mol": 556.2, "entropy_at_298_K_J_per_mol_K": 491, "strongest_harmonic_infrared_bands_[cm⁻¹,km/mol]": [[780, 60], [946, 92], [1096, 40], [2016, 994], [3097, 31]], "atoms_Å": "Ir 0.000 0.000 0.000; C 1.372 1.380 1.232; C 1.156 0.103 1.817; C -0.249 -0.015 2.141; C -0.896 1.192 1.756; C 0.093 1.993 1.122; H 2.312 1.791 0.904; H 1.915 -0.626 2.052; H -0.704 -0.845 2.657; H -1.936 1.437 1.886; H -0.095 2.946 0.649; C -0.009 -1.692 -0.632; O -0.019 -2.773 -1.059; C -0.275 1.193 -4.215; C -1.774 1.075 -3.869; C -1.791 0.440 -2.487; O -0.505 0.755 -1.933; C 0.434 0.599 -3.007; H -0.014 0.655 -5.125; H 0.006 2.237 -4.353; H -2.243 2.058 -3.851; H -2.317 0.461 -4.586; H -2.536 0.837 -1.802; H -1.892 -0.648 -2.530; H 1.347 1.108 -2.706; H 0.646 -0.466 -3.132"}}, {"species": "IrCp(thf)", "name": "(cyclopentadienyl)(tetrahydrofuran)iridium", "formula": "C9H13IrO", "spin": "triplet", "⟨S²⟩_in_ωB97M-V": 2.007, "spins_tried": ["singlet", "triplet"], "electronic_energies_of_other_low_spins_over_this_one_kJ_per_mol": {"singlet": {"ωB97M-V": 25.8, "PBE0-D3(BJ)": 21.5, "r²SCAN-D4": 19.7, "ωB97M(2)": 10.0}}, "starts_relaxed": {"by the learned potential": 98, "by DFT, until clearly higher": 8}, "in_PBE0-D3(BJ)": {"bonds_to_the_centre": [{"ligand": "Cp", "count": 1, "binds": "by 5 of its 5 possible donor atoms", "distances_Å": {"Ir–C": [2.13, 2.13, 2.253, 2.256, 2.306]}, "sum_of_those_bonds'_orders": 1.9, "ligand's_intrinsic_charge_e": -0.48}, {"ligand": "thf", "count": 1, "distances_Å": {"Ir–O": 2.098}, "bond_order": 0.32, "relaxed_force_constant_N_per_m": 148, "ligand's_intrinsic_charge_e": 0.17}], "angles_degrees": {"Cp–Ir–O": [146]}, "centre's_charge_e": {"intrinsic": 0.31, "Bader": 0.23}, "centre's_intrinsic_spin_population": 1.47, "dipole_moment_D": 5.2, "highest_filled_level_eV": -3.95, "orbital_gap_eV": 3.13, "zero_point_energy_kJ_per_mol": 530.2, "entropy_at_298_K_J_per_mol_K": 467, "strongest_harmonic_infrared_bands_[cm⁻¹,km/mol]": [[782, 58], [934, 126], [1104, 57], [3061, 47], [3075, 32]], "atoms_Å": "Ir 0.000 0.000 0.000; C 1.741 -0.070 1.225; C 1.823 1.197 0.565; C 1.929 0.953 -0.830; C 1.944 -0.451 -1.052; C 1.815 -1.093 0.220; H 1.707 -0.231 2.290; H 1.807 2.164 1.043; H 1.975 1.710 -1.598; H 2.035 -0.943 -2.007; H 1.845 -2.156 0.400; C -3.221 1.887 -2.281; C -3.875 0.566 -1.886; C -3.071 0.152 -0.671; O -1.763 0.715 -0.885; C -1.758 1.609 -2.008; H -3.401 2.161 -3.320; H -3.580 2.698 -1.645; H -3.761 -0.168 -2.686; H -4.937 0.663 -1.662; H -3.466 0.573 0.257; H -2.956 -0.924 -0.554; H -1.266 1.104 -2.843; H -1.174 2.483 -1.724"}}, {"species": "CO", "name": "carbon monoxide", "formula": "CO", "smiles": "[C-]#[O+]", "spin": "singlet"}], "run_times": ["search over shapes, conformers and spins, with the learned potential OrbMol-v2, 3 runs (2 to 26 atoms): 11 to 200 s each on 4 vCPUs (Intel Xeon).", "PBE0-D3(BJ) relaxations and vibrations, in the DFT code, 2 runs (24 to 26 atoms): 641 to 1,716 s each on 16 vCPUs (AMD EPYC).", "single points in four functionals, with PBE0's charges and bond orders, in the DFT code, 3 runs (24 to 26 atoms): 253 to 664 s each on 16 vCPUs (AMD EPYC).", "PBE0-D3(BJ) relaxations and vibrations, in the DFT code (2 atoms): 6 s on 4 vCPUs (AMD EPYC).", "single points in four functionals, with PBE0's charges and bond orders, in the DFT code (2 atoms): 9 s on 4 vCPUs (AMD EPYC).", "PBE0 single points without and with spin–orbit coupling, in the DFT code, 2 runs (24 to 26 atoms): 21 to 197 s each on 8 vCPUs (AMD EPYC).", "CCSD(T) in a triple-zeta basis, and MP2 in a quadruple-zeta one, in the DFT code, 2 runs (24 to 26 atoms): 76 to 209 s each on one H100.", "PBE0 single points without and with spin–orbit coupling, in the DFT code (2 atoms): 3 s on 4 vCPUs (AMD EPYC).", "CCSD(T) in a triple-zeta basis, and MP2 in a quadruple-zeta one, in the DFT code (2 atoms): 3 s on 4 vCPUs (AMD EPYC).", "PBE0-D3(BJ) single points of the two unrelaxed fragments, in the DFT code (24 atoms): 24 s on 8 vCPUs (AMD EPYC)."]}